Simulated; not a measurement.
{"formula": "MgTe", "space_group": "P6_3/mmc", "property": "point defect", "of": {"defect": "interstitial Mg"}, "method": {"name": "r²SCAN+rVV10 supercell at one k-point, searched from several starting structures in PBEsol, corrected for its size, and set against HSE06's band edges", "program": "VASP 6.6.1, with our DFT code for the band edges and the permittivity, and pydefect 0.10.1 for the correction", "known_error": "This sort of defect wasn't checked systematically, but donors' levels deeper than 0.1 eV were 0.4 eV from measured ones on average, and anion vacancies' 0.6 eV; formation energies were 0.5 eV off for Schottky and Frenkel pairs, nearly all in halides, and a like calculation of neutral oxygen vacancies was 0.8 eV off."}, "notes": ["Charges from +2 to 0 were calculated, in a supercell of 48 atoms whose images lie 10.8 Å apart. There, at one mean-value k-point, away from Γ, VASP relaxed six defect structures with PBEsol, and then, with r²SCAN+rVV10, the best at each charge that the defect held. A relaxation stops, often at its first step in the second functional, once it is predicted to gain under 4 meV more in the first or 8 meV in the second, and that gain is counted. One that runs out of steps may have up to 50 meV left. The size correction (after Kumagai and Oba) uses a static permittivity of 16.5 to 19.9 by axis.", "Only the nearest neighbours are listed, so longer bonds may be left out.", "The remaining notes are on the crystal's structure and ground state.", "The gap in r²SCAN+rVV10 is typically 20 to 30% too narrow, by our tests.", "With spin–orbit coupling a gap in r²SCAN+rVV10 is usually too narrow, so it needn't be nearer the real one than the gap without."], "caution": "Some of these results are doubtful; see the notes after them.", "values": {"host_band_gap_eV": 1.51, "stable_charges": [2, 1, 0], "further_charges_may_be_stable": true, "transition_levels": [{"charges": "+2/+1", "above_valence_band_eV": 1.46, "below_conduction_band_eV": 0.05, "kind": "shallow donor"}, {"charges": "+1/0", "above_valence_band_eV": 1.5, "below_conduction_band_eV": 0.01, "kind": "shallow donor"}], "formation_energy_with_fermi_level_at_valence_band_top_eV": {"+2": -1.0, "+1": 0.46, "0": 1.95}, "formation_energy_with_fermi_level_in_mid_gap_eV": 0.51, "growth_for_these_energies": {"favours_the_defect": "most", "chemical_potentials_from_elements_at_0_K_eV": {"Mg": 0.0}, "in_equilibrium_with": ["elemental Mg"]}, "opposite_growth": {"chemical_potentials_from_elements_at_0_K_eV": {"Mg": -1.88}, "in_equilibrium_with": ["solid MgTe₂ from the Materials Project"], "adds_to_formation_energy_eV": 1.88}}, "structure": {"cell": {"a": 4.191, "c": 6.839}, "sites": [["Mg", "2a", 0, 0, 0], ["Te", "2c", "1/3", "2/3", 0.25]], "relaxed_in": "r²SCAN+rVV10", "starting_structure": "a calculated one from the Open Quantum Materials Database"}, "ground_state": {"method": "r²SCAN+rVV10", "program": "our DFT code", "energy_above_hull_meV_per_atom": 23, "magnetic_order": "none"}, "notes_on_the_results": {"notes": ["Aligned by the mean electrostatic potential, HSE06's valence-band top lies 0.25 eV below r²SCAN+rVV10's, and its conduction-band bottom 0.09 eV below r²SCAN+rVV10's, whose gap is 1.34 eV with the supercell's settings. These values leave out spin–orbit coupling, which narrows the ground state's gap by 0.25 eV. Unless it is said below, a deep level stays put while those edges move, so its depth changes by that edge's shift.", "The level (+2/+1) is shallow: no deeper state of its electron was found by a search that began in PBEsol, and a hydrogen-like model with a calculated band mass of 0.29 free-electron masses binds it by roughly 0.052 eV. The level (+1/0) is shallow: no deeper state of its electron was found by a search that began in PBEsol, and a hydrogen-like model with a calculated band mass of 0.29 free-electron masses binds it by roughly 0.013 eV.", "At a charge of +2, it has 4 Te at 2.60 to 3.12 Å and 2 Mg at 3.17 Å.", "No run was made at a negative charge, since the search stops where PBEsol shows no level of the defect's own for more electrons, so such a state isn't ruled out.", "With the Fermi level less than 0.50 eV above the valence-band top its energy is below zero, so it would form until it had pushed the Fermi level back.", "The remaining notes are on the crystal's structure and ground state.", "The crystal lies 23 meV per atom above another structure of this formula, a measured one (COD 1538744) in space group P6_3mc."]}, "run_times": {"this_property": ["Our DFT code, r²SCAN single point, 2 runs (4 atoms): 4 s (144 k-points) and 6 s (486 k-points) on 4 vCPUs (AMD EPYC).", "Our DFT code, r²SCAN single point with band energies, 3 runs (4 atoms): from 3 s (144 k-points, bands at 21 k-points) to 7 s (144 k-points, bands at 65 k-points) on 4 vCPUs (AMD EPYC), summing to 15 s.", "Our DFT code, HSE06 single point with band energies (4 atoms, 196 k-points, bands at 2 k-points): 23 s on 16 vCPUs (AMD EPYC).", "Our DFT code, r²SCAN DFPT Γ-point phonons, permittivity and Born charges with their ground state (4 atoms, 196 k-points, 600-point k-mesh for the density and further k-points of its own for the field's response): 49 s on 4 vCPUs (AMD EPYC).", "pydefect, finite-size charge corrections, 5 runs: 2 to 3 s each on 4 vCPUs, summing to 12 s.", "Its runs, timed or not, include those on the perfect crystal, and any on an element, but not those behind its hull of competing phases."]}}